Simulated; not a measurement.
{"material": "Re₃B on H-terminated diamond(001)", "family": "contacts to diamond", "design": {"semiconductor": "diamond", "face": "(001)", "contact": "Re3B", "termination": "H"}, "name": "Re₃B on H-terminated diamond(001)", "semiconductor": "diamond", "semiconductor_face": "(001)", "contact": "Re3B", "contact_structure": "relaxed from COD 1511311", "contact_space_group": "Cmcm", "spin": "none, so any magnetic order is left out", "terminating_element": "H", "segregated_element": null, "method": "Periodic cells of alternating semiconductor and contact, each with two interfaces and its own orientation of the contact, which takes the strain. The learned potential PET-MAD chose each cell's endings and arrangement. Our DFT code then relaxed all but the semiconductor's middle in r²SCAN (PAW, 480 eV). A barrier joins r²SCAN's Fermi level to the bulk's HSE06 band edges through the electrostatic potential in that middle, with spin–orbit coupling in the valence edge. It and the interface energy are means of the cell's two interfaces. The interface energy is against the bulk semiconductor and the strained contact, whose strain energy is the learned potential's, at the chemical potentials given, which are in the middle of any range that is left free, and against the pure element for any added atoms. That with no reservoir has each cell at the potentials that favour it least, of those that the two crystals allow. A relaxation has settled once its forces are under 0.12 eV/Å and the next step promises under 0.03 eV, or once they are under 0.35 eV/Å and two steps have gained under 0.03 eV.", "check_against_measurements": {"summary": "This method failed its comparison with measurements on such contacts. Against published hole barriers of 38 contacts on bare or terminated diamond, it was 0.62 eV off (root mean square), and 0.31 eV too high on average. The difference between two contacts or terminations was 0.66 eV off, which ties with the 0.67 eV of predicting none. Compounds and interface energies are unchecked. That comparison came before terminated faces were made to keep their order, and a rerun of most of those cases was no better. The calculated gap is 5.30 eV, against a measured 5.47 (as quoted by Baumann and Nemanich, Journal of Applied Physics 83, 2072, 1998). So these values are this method's, and aren't known to be a real contact's.", "properties": {}}, "notes": ["with one cell, the barrier is that of the arrangement found, and another search could give a different one", "every interface is clean and at 0 K; the search lets the outer 3 to 4 Å of each crystal mix, which for a reactive metal can take up most or all of the contact, as that may be only 11 Å thick", "the search is short and can miss the lowest arrangement, and the barriers have no image lowering or band bending", "the k-mesh is shifted to leave out the zone's centre, so states at a band's very edge aren't sampled; a negative barrier means that the Fermi level lies in the band, and its size is rough", "VASP supplied the band edges' small steps from the k-mesh to the true extrema, and the spin–orbit shift", "each face has one terminating atom for each of its outer atoms, and the search favoured arrangements that keep that layer on it under the contact"], "caution": "Some of these results are doubtful; see the notes after them.", "electron_barrier_eV": 4.92, "hole_barrier_eV": 0.38, "hse06_band_gap_eV": 5.3, "interface_energy_J_per_m2": 3.37, "interface_energy_with_no_reservoir_J_per_m2": 3.37, "values_are": "means over the cells", "cells_without_a_result": 0, "barrier_standard_error_eV": 0.14, "barrier_standard_error_is": "from the 0.14 eV by which such a contact's cells usually scatter", "chemical_potentials_against_the_elements_eV": {"C": 0.0, "Re": -0.15, "B": -0.45}, "cells": [{"contact_face": "(021)", "contact_strains_percent": [4.5, -3.2], "area_angstrom2": 50.7, "formula": "C160H16B16Re48", "electron_barrier_eV": 4.92, "hole_barrier_eV": 0.38, "interface_energy_J_per_m2": 3.37, "k_mesh": [6, 4, 1], "largest_force_eV_per_angstrom": 0.286, "relaxation_settled": true, "thickest_mixed_layer_angstrom": 0.0, "contact_atoms": 64, "contact_atoms_over_3.6_angstrom_from_the_semiconductors": 61, "structure_from_the_learned_potential": {"lattice_angstrom": [[2.518, 5.035, 0.0], [-7.553, 5.035, 0.0], [-3.29, 0.365, 38.421]], "species": ["Re", "Re", "B", "B", "Re", "Re", "Re", "Re", "Re", "Re", "B", "B", "Re", "Re", "Re", "Re", "H", "H", "H", "H", "H", "H", "H", "H", "C", "C", "C", "C", "C", "C", "C", "C", "C", "C", "C", "C", "C", "C", "C", "C", "C", "C", "C", "C", "C", "C", "C", "C", "C", "C", "C", "C", "C", "C", "C", "C", "C", "C", "C", "C", "C", "C", "C", "C", "C", "C", "C", "C", "C", "C", "C", "C", "C", "C", "C", "C", "C", "C", "C", "C", "C", "C", "C", "C", "C", "C", "C", "C", "C", "C", "C", "C", "C", "C", "C", "C", "C", "C", "C", "C", "C", "C", "C", "C", "C", "C", "C", "C", "C", "C", "C", "C", "C", "C", "C", "C", "C", "C", "C", "C", "C", "C", "C", "C", "C", "C", "C", "C", "C", "C", "C", "C", "C", "C", "C", "C", "C", "C", "C", "C", "C", "C", "C", "C", "C", "C", "C", "C", "C", "C", "C", "C", "C", "C", "C", "C", "C", "C", "C", "C", "C", "C", "C", "C", "C", "C", "C", "C", "C", "C", "C", "C", "C", "C", "C", "C", "C", "C", "C", "C", "C", "C", "C", "C", "H", "H", "H", "H", "H", "H", "H", "H", "Re", "Re", "Re", "Re", "B", "B", "Re", "Re", "Re", "Re", "Re", "Re", "B", "B", "Re", "Re", "Re", "Re", "B", "B", "Re", "Re", "Re", "Re", "Re", "Re", "Re", "Re", "B", "B", "Re", "Re", "Re", "Re", "B", "B", "Re", "Re", "Re", "Re", "Re", "Re", "Re", "Re", "B", "B", "Re", "Re"], "cartesian_positions_angstrom": [[-6.04, 6.376, -14.427], [-4.782, 8.894, -14.428], [-0.891, 5.56, -14.008], [-2.153, 3.043, -14.008], [0.084, 3.555, -13.705], [-1.175, 1.039, -13.705], [-3.374, 6.68, -13.468], [-4.631, 4.162, -13.467], [-2.038, 4.553, -12.478], [-0.779, 7.068, -12.476], [-3.666, 8.378, -12.291], [-4.922, 5.859, -12.286], [-5.68, 7.792, -12.067], [-6.939, 5.276, -12.067], [-0.78, 2.415, -11.494], [0.485, 4.924, -11.49], [-3.774, 7.548, -8.947], [1.263, 5.045, -8.929], [-6.293, 5.071, -8.956], [-1.245, 2.497, -8.94], [-3.77, 5.057, -8.943], [-1.268, 7.521, -8.945], [-1.26, 5.039, -8.938], [-6.291, 7.54, -8.934], [-3.77, 7.108, -7.948], [-3.774, 5.488, -7.94], [-6.291, 5.49, -7.943], [-1.258, 5.482, -7.939], [-1.264, 7.097, -7.938], [-6.29, 7.104, -7.931], [1.264, 5.486, -7.919], [-1.258, 2.063, -7.923], [-5.028, 7.454, -7.128], [-2.519, 7.467, -7.128], [-2.516, 5.134, -7.129], [0.01, 0.086, -7.126], [-5.034, 5.129, -7.128], [0.003, 2.424, -7.124], [-0.002, 5.131, -7.124], [-2.523, 2.421, -7.125], [-5.032, 3.779, -6.306], [-5.031, 8.804, -6.31], [-0.001, 3.778, -6.314], [-2.513, 3.78, -6.317], [-5.038, 6.292, -6.138], [-2.52, 6.299, -6.14], [-0.002, 1.255, -6.139], [-0.002, 6.293, -6.135], [-3.774, 8.81, -5.382], [-1.258, 3.777, -5.385], [1.258, 3.773, -5.388], [-3.77, 3.778, -5.385], [-6.296, 6.292, -5.291], [-1.26, 6.294, -5.287], [-3.78, 6.295, -5.289], [-1.26, 1.26, -5.287], [-3.777, 2.529, -4.448], [1.261, 2.525, -4.449], [-6.296, 5.026, -4.447], [-1.261, 5.025, -4.446], [-3.777, 5.027, -4.448], [-3.773, 7.56, -4.446], [-1.258, 2.529, -4.448], [1.256, 5.025, -4.451], [-5.036, 7.553, -3.561], [-7.553, 5.036, -3.561], [-2.518, 5.036, -3.561], [-2.518, 7.553, -3.561], [-5.036, 5.036, -3.561], [0.0, 2.518, -3.561], [0.0, 5.036, -3.561], [-2.518, 2.518, -3.561], [-5.036, 8.812, -2.67], [0.0, 1.259, -2.67], [-2.518, 6.294, -2.67], [-5.036, 3.777, -2.67], [-5.036, 6.294, -2.67], [0.0, 3.777, -2.67], [0.0, 6.294, -2.67], [-2.518, 3.777, -2.67], [-3.777, 6.294, -1.78], [-3.777, 8.812, -1.78], [-1.259, 3.777, -1.78], [-1.259, 6.294, -1.78], [-3.777, 3.777, -1.78], [-6.294, 6.294, -1.78], [1.259, 3.777, -1.78], [-1.259, 1.259, -1.78], [-3.777, 7.553, -0.89], [-6.294, 5.036, -0.89], [-1.259, 5.036, -0.89], [-3.777, 2.518, -0.89], [-3.777, 5.036, -0.89], [-6.294, 7.553, -0.89], [1.259, 5.036, -0.89], [-1.259, 2.518, -0.89], [-2.518, 5.036, 0.0], [-2.518, 7.553, 0.0], [0.0, 2.518, 0.0], [0.0, 5.036, 0.0], [-2.518, 2.518, 0.0], [-5.036, 5.036, 0.0], [-5.036, 7.553, 0.0], [-7.553, 5.036, 0.0], [-2.518, 6.294, 0.89], [-5.036, 3.777, 0.89], [0.0, 3.777, 0.89], [0.0, 6.294, 0.89], [-2.518, 3.777, 0.89], [-5.036, 6.294, 0.89], [-5.036, 8.812, 0.89], [0.0, 1.259, 0.89], [-1.259, 3.777, 1.78], [-1.259, 6.294, 1.78], [-6.294, 6.294, 1.78], [1.259, 3.777, 1.78], [-1.259, 1.259, 1.78], [-3.777, 3.777, 1.78], [-3.777, 6.294, 1.78], [-3.777, 8.812, 1.78], [-1.259, 5.036, 2.67], [-1.259, 7.553, 2.67], [-6.294, 7.553, 2.67], [1.259, 5.036, 2.67], [-1.259, 2.518, 2.67], [-3.777, 5.036, 2.67], [-3.777, 7.553, 2.67], [-6.294, 5.036, 2.67], [0.0, 2.518, 3.561], [0.0, 5.036, 3.561], [-5.036, 5.036, 3.561], [-5.036, 7.553, 3.561], [-7.553, 5.036, 3.561], [-2.518, 2.518, 3.561], [-2.518, 5.036, 3.561], [-2.518, 7.553, 3.561], [-0.008, 6.28, 4.45], [-0.006, 1.244, 4.45], [-2.523, 3.79, 4.45], [-5.038, 8.826, 4.447], [-5.038, 3.79, 4.45], [-5.043, 6.281, 4.448], [-2.518, 6.282, 4.449], [-0.011, 3.791, 4.447], [-1.265, 6.28, 5.341], [-1.267, 1.245, 5.335], [-6.299, 6.283, 5.334], [-3.781, 8.83, 5.336], [-3.782, 3.786, 5.338], [-1.265, 3.791, 5.338], [-3.78, 6.28, 5.334], [1.253, 3.789, 5.328], [-1.268, 2.518, 6.175], [-1.262, 7.55, 6.178], [-3.782, 7.555, 6.175], [1.256, 2.518, 6.171], [-6.295, 5.04, 6.277], [-1.263, 5.034, 6.283], [-3.782, 5.034, 6.275], [1.252, 5.032, 6.276], [-5.038, 7.552, 7.023], [-0.004, 2.516, 7.018], [-2.525, 2.519, 7.029], [-2.522, 7.554, 7.022], [-2.524, 5.028, 7.204], [-0.003, 5.034, 7.209], [-5.04, 5.032, 7.206], [-0.003, -0.002, 7.201], [-0.003, 3.676, 8.013], [-2.519, 3.678, 8.019], [-5.041, 6.386, 8.012], [-5.043, 8.72, 8.012], [-2.52, 6.389, 8.008], [-0.007, 1.352, 8.011], [-0.01, 6.39, 8.017], [-5.043, 3.679, 8.014], [-1.265, 1.717, 8.811], [-1.261, 3.33, 8.828], [-6.3, 6.735, 8.823], [1.254, 3.315, 8.818], [-3.78, 3.328, 8.828], [-3.783, 6.747, 8.813], [-3.785, 8.362, 8.822], [-1.266, 6.744, 8.832], [-1.261, 3.758, 9.831], [1.247, 3.749, 9.828], [-3.79, 8.791, 9.826], [-3.792, 6.311, 9.814], [-6.304, 6.312, 9.829], [-1.256, 1.284, 9.829], [-3.773, 3.756, 9.834], [-1.267, 6.314, 9.839], [0.258, 3.856, 12.395], [-1.008, 1.33, 12.392], [-1.134, 6.024, 12.978], [-2.389, 3.506, 12.981], [-1.892, 7.96, 13.193], [-3.152, 5.441, 13.192], [-6.032, 6.752, 13.379], [-4.769, 9.271, 13.382], [-3.442, 7.139, 14.374], [-4.7, 4.621, 14.376], [0.66, 5.225, 14.607], [-0.598, 2.707, 14.609], [1.638, 3.22, 14.91], [0.378, 0.702, 14.912], [-3.29, 2.406, 15.332], [-2.031, 4.925, 15.333], [-4.229, 9.028, 16.187], [-5.489, 6.511, 16.185], [-1.638, 3.186, 16.663], [-0.379, 5.702, 16.664], [0.617, 3.694, 16.982], [-0.642, 1.177, 16.982], [-4.115, 4.328, 17.08], [-2.857, 6.845, 17.08], [-1.51, 4.686, 18.29], [-2.769, 2.168, 18.29], [-6.259, 5.339, 18.504], [-5.0, 7.857, 18.504], [-4.047, 5.853, 18.691], [-2.789, 8.371, 18.69], [1.122, 5.037, 19.324], [-0.137, 2.519, 19.324], [-3.668, 4.113, 20.002], [-2.409, 6.63, 20.002], [1.499, 3.296, 20.639], [0.24, 0.778, 20.639], [-3.846, 8.846, 20.822], [-5.105, 6.328, 20.822], [-1.035, 4.462, 21.038], [-2.294, 1.944, 21.038], [1.569, 4.822, 22.249], [0.31, 2.304, 22.249], [-3.166, 5.454, 22.341], [-1.908, 7.971, 22.342], [-0.913, 5.963, 22.663], [-2.172, 3.445, 22.663], [-5.871, 5.157, 23.14], [-4.612, 7.674, 23.14]]}, "structure_relaxed_in_r2scan": {"lattice_angstrom": [[2.518, 5.035, 0.0], [-7.553, 5.035, 0.0], [-3.201, 0.325, 38.389]], "species": ["Re", "Re", "B", "B", "Re", "Re", "Re", "Re", "Re", "Re", "B", "B", "Re", "Re", "Re", "Re", "H", "H", "H", "H", "H", "H", "H", "H", "C", "C", "C", "C", "C", "C", "C", "C", "C", "C", "C", "C", "C", "C", "C", "C", "C", "C", "C", "C", "C", "C", "C", "C", "C", "C", "C", "C", "C", "C", "C", "C", "C", "C", "C", "C", "C", "C", "C", "C", "C", "C", "C", "C", "C", "C", "C", "C", "C", "C", "C", "C", "C", "C", "C", "C", "C", "C", "C", "C", "C", "C", "C", "C", "C", "C", "C", "C", "C", "C", "C", "C", "C", "C", "C", "C", "C", "C", "C", "C", "C", "C", "C", "C", "C", "C", "C", "C", "C", "C", "C", "C", "C", "C", "C", "C", "C", "C", "C", "C", "C", "C", "C", "C", "C", "C", "C", "C", "C", "C", "C", "C", "C", "C", "C", "C", "C", "C", "C", "C", "C", "C", "C", "C", "C", "C", "C", "C", "C", "C", "C", "C", "C", "C", "C", "C", "C", "C", "C", "C", "C", "C", "C", "C", "C", "C", "C", "C", "C", "C", "C", "C", "C", "C", "C", "C", "C", "C", "C", "C", "H", "H", "H", "H", "H", "H", "H", "H", "Re", "Re", "Re", "Re", "B", "B", "Re", "Re", "Re", "Re", "Re", "Re", "B", "B", "Re", "Re", "Re", "Re", "B", "B", "Re", "Re", "Re", "Re", "Re", "Re", "Re", "Re", "B", "B", "Re", "Re", "Re", "Re", "B", "B", "Re", "Re", "Re", "Re", "Re", "Re", "Re", "Re", "B", "B", "Re", "Re"], "cartesian_positions_angstrom": [[-6.048, 6.384, -14.453], [-4.791, 8.902, -14.451], [-0.882, 5.554, -14.021], [-2.142, 3.038, -14.02], [0.078, 3.567, -13.648], [-1.18, 1.05, -13.651], [-3.381, 6.699, -13.498], [-4.639, 4.182, -13.498], [-2.032, 4.537, -12.493], [-0.772, 7.055, -12.494], [-3.661, 8.389, -12.283], [-4.916, 5.87, -12.279], [-5.708, 7.816, -12.09], [-6.966, 5.3, -12.092], [-0.766, 2.442, -11.399], [0.504, 4.956, -11.398], [-3.776, 7.526, -8.964], [1.265, 5.056, -8.961], [-6.294, 5.055, -8.96], [-1.263, 2.491, -8.967], [-3.777, 5.053, -8.966], [-1.256, 7.526, -8.968], [-1.259, 5.059, -8.964], [-6.299, 7.525, -8.954], [-3.777, 7.105, -7.953], [-3.78, 5.479, -7.958], [-6.292, 5.48, -7.952], [-1.26, 5.483, -7.949], [-1.258, 7.109, -7.956], [-6.295, 7.104, -7.944], [1.256, 5.479, -7.94], [-1.259, 2.066, -7.941], [-5.035, 7.464, -7.138], [-2.517, 7.466, -7.14], [-2.52, 5.122, -7.142], [0.004, 0.086, -7.137], [-5.034, 5.119, -7.14], [0.001, 2.434, -7.137], [-0.003, 5.12, -7.139], [-2.521, 2.432, -7.139], [-5.035, 3.775, -6.323], [-5.035, 8.81, -6.323], [-0.001, 3.777, -6.321], [-2.518, 3.779, -6.327], [-5.038, 6.291, -6.147], [-2.522, 6.295, -6.148], [-0.005, 1.258, -6.145], [-0.002, 6.292, -6.146], [-3.777, 8.812, -5.389], [-1.26, 3.776, -5.392], [1.26, 3.774, -5.39], [-3.775, 3.775, -5.392], [-6.296, 6.294, -5.293], [-1.264, 6.295, -5.296], [-3.782, 6.293, -5.294], [-1.262, 1.258, -5.293], [-3.776, 2.525, -4.451], [1.258, 2.524, -4.449], [-6.295, 5.029, -4.45], [-1.259, 5.027, -4.452], [-3.776, 5.027, -4.45], [-3.775, 7.56, -4.45], [-1.259, 2.524, -4.45], [1.259, 5.026, -4.45], [-5.036, 7.553, -3.561], [-7.553, 5.036, -3.561], [-2.518, 5.036, -3.561], [-2.518, 7.553, -3.561], [-5.036, 5.036, -3.561], [0.0, 2.518, -3.561], [0.0, 5.036, -3.561], [-2.518, 2.518, -3.561], [-5.036, 8.812, -2.67], [0.0, 1.259, -2.67], [-2.518, 6.294, -2.67], [-5.036, 3.777, -2.67], [-5.036, 6.294, -2.67], [0.0, 3.777, -2.67], [0.0, 6.294, -2.67], [-2.518, 3.777, -2.67], [-3.777, 6.294, -1.78], [-3.777, 8.812, -1.78], [-1.259, 3.777, -1.78], [-1.259, 6.294, -1.78], [-3.777, 3.777, -1.78], [-6.294, 6.294, -1.78], [1.259, 3.777, -1.78], [-1.259, 1.259, -1.78], [-3.777, 7.553, -0.89], [-6.294, 5.036, -0.89], [-1.259, 5.036, -0.89], [-3.777, 2.518, -0.89], [-3.777, 5.036, -0.89], [-6.294, 7.553, -0.89], [1.259, 5.036, -0.89], [-1.259, 2.518, -0.89], [-2.518, 5.036, 0.0], [-2.518, 7.553, 0.0], [0.0, 2.518, 0.0], [0.0, 5.036, 0.0], [-2.518, 2.518, 0.0], [-5.036, 5.036, 0.0], [-5.036, 7.553, 0.0], [-7.553, 5.036, 0.0], [-2.518, 6.294, 0.89], [-5.036, 3.777, 0.89], [0.0, 3.777, 0.89], [0.0, 6.294, 0.89], [-2.518, 3.777, 0.89], [-5.036, 6.294, 0.89], [-5.036, 8.812, 0.89], [0.0, 1.259, 0.89], [-1.259, 3.777, 1.78], [-1.259, 6.294, 1.78], [-6.294, 6.294, 1.78], [1.259, 3.777, 1.78], [-1.259, 1.259, 1.78], [-3.777, 3.777, 1.78], [-3.777, 6.294, 1.78], [-3.777, 8.812, 1.78], [-1.259, 5.036, 2.67], [-1.259, 7.553, 2.67], [-6.294, 7.553, 2.67], [1.259, 5.036, 2.67], [-1.259, 2.518, 2.67], [-3.777, 5.036, 2.67], [-3.777, 7.553, 2.67], [-6.294, 5.036, 2.67], [0.0, 2.518, 3.561], [0.0, 5.036, 3.561], [-5.036, 5.036, 3.561], [-5.036, 7.553, 3.561], [-7.553, 5.036, 3.561], [-2.518, 2.518, 3.561], [-2.518, 5.036, 3.561], [-2.518, 7.553, 3.561], [-0.005, 6.28, 4.454], [0.001, 1.245, 4.453], [-2.517, 3.791, 4.453], [-5.036, 8.826, 4.452], [-5.04, 3.792, 4.45], [-5.035, 6.281, 4.45], [-2.515, 6.28, 4.451], [-0.001, 3.79, 4.455], [-1.261, 6.28, 5.348], [-1.26, 1.249, 5.344], [-6.294, 6.28, 5.343], [-3.779, 8.829, 5.345], [-3.78, 3.786, 5.341], [-1.258, 3.791, 5.347], [-3.777, 6.284, 5.34], [1.259, 3.79, 5.345], [-1.262, 2.519, 6.183], [-1.261, 7.553, 6.182], [-3.778, 7.556, 6.178], [1.258, 2.516, 6.18], [-6.297, 5.038, 6.291], [-1.261, 5.036, 6.294], [-3.777, 5.036, 6.284], [1.256, 5.038, 6.289], [-5.039, 7.552, 7.033], [-0.001, 2.52, 7.031], [-2.52, 2.52, 7.033], [-2.522, 7.551, 7.032], [-2.522, 5.04, 7.22], [-0.0, 5.036, 7.222], [-5.035, 5.031, 7.215], [-0.003, 0.004, 7.22], [-0.001, 3.69, 8.027], [-2.521, 3.689, 8.025], [-5.031, 6.381, 8.026], [-5.041, 8.724, 8.028], [-2.525, 6.386, 8.031], [-0.0, 1.35, 8.029], [-0.004, 6.383, 8.028], [-5.036, 3.683, 8.027], [-1.26, 1.719, 8.831], [-1.257, 3.34, 8.835], [-6.293, 6.741, 8.834], [1.254, 3.327, 8.838], [-3.777, 3.321, 8.84], [-3.778, 6.741, 8.85], [-3.781, 8.367, 8.84], [-1.263, 6.738, 8.843], [-1.262, 3.764, 9.849], [1.258, 3.765, 9.852], [-3.781, 8.791, 9.85], [-3.774, 6.315, 9.858], [-6.295, 6.32, 9.846], [-1.269, 1.284, 9.853], [-3.776, 3.752, 9.845], [-1.26, 6.305, 9.848], [0.195, 3.849, 12.319], [-1.06, 1.327, 12.318], [-1.151, 6.023, 13.012], [-2.41, 3.505, 13.016], [-1.943, 7.97, 13.202], [-3.2, 5.452, 13.203], [-6.086, 6.784, 13.416], [-4.826, 9.304, 13.414], [-3.479, 7.14, 14.423], [-4.739, 4.623, 14.422], [0.617, 5.238, 14.57], [-0.642, 2.719, 14.572], [1.577, 3.25, 14.943], [0.319, 0.731, 14.943], [-3.329, 2.421, 15.377], [-2.068, 4.939, 15.375], [-4.202, 9.023, 16.177], [-5.461, 6.506, 16.176], [-1.594, 3.164, 16.641], [-0.334, 5.682, 16.641], [0.64, 3.685, 16.984], [-0.618, 1.167, 16.985], [-4.133, 4.332, 17.122], [-2.875, 6.849, 17.122], [-1.522, 4.687, 18.241], [-2.78, 2.169, 18.241], [-6.266, 5.333, 18.499], [-5.007, 7.851, 18.498], [-4.043, 5.848, 18.746], [-2.784, 8.366, 18.746], [1.102, 5.036, 19.299], [-0.156, 2.518, 19.298], [-3.607, 4.094, 20.014], [-2.348, 6.612, 20.014], [1.537, 3.282, 20.567], [0.278, 0.764, 20.568], [-3.794, 8.833, 20.814], [-5.052, 6.315, 20.814], [-0.984, 4.441, 21.072], [-2.242, 1.923, 21.072], [1.626, 4.799, 22.191], [0.368, 2.282, 22.192], [-3.146, 5.445, 22.326], [-1.888, 7.963, 22.327], [-0.913, 5.966, 22.67], [-2.173, 3.448, 22.671], [-5.858, 5.142, 23.136], [-4.599, 7.659, 23.136]]}}], "notes_on_the_results": {"notes": ["at hole barriers under 0.59 eV the Fermi level is inside r²SCAN's own valence band, whose holes may hold the barrier up"]}, "run_times": ["structure search with the learned potential PET-MAD (240 atoms): 1,011 s on 16 vCPUs (Intel Xeon).", "r²SCAN relaxation in our DFT code (240 atoms): 288 s on 16 vCPUs (AMD EPYC).", "r²SCAN single point in our DFT code (240 atoms): 1,157 s on 16 vCPUs (AMD EPYC)."]}